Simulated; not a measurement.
{"step": "Ir(hfac)(CO)2* → Ir(hfac)(CO)* + CO*", "covered_by": "O*, 8 in the cell, or 5.0 a nm²", "abbreviations": {"hfac": "hexafluoroacetylacetonate, C5HO2F6"}, "face": "Ir(111)", "about": "Part of a network of reactions for the thermal atomic layer deposition of Ir on itself. The slab was cut from the crystal at rev-vdW-DF2's lattice (a = 3.859 Å), and is 11.1 Å thick, with its lowest 67% of atoms held. In rev-vdW-DF2's tests of this slab with Cl, CO and an adatom, a finer k-mesh than the energies' moved an energy of adsorption by up to 0.02 eV (1.0%), a wider cell (where the site was the same) by 0.05 eV (2.3%), and more held layers by 0.06 eV (2.9%), where the percentages are of those energies' mean size.", "method": "Plane-wave PAW DFT in our DFT code. rev-vdW-DF2 made the structures and vibrations, from starts that learned potentials proposed, and r²SCAN+rVV10, optB88-vdW and RPBE are single points on those structures. optB88-vdW is close kin to rev-vdW-DF2, so their agreement shows little. RPBE has no dispersion, so it binds large fragments too weakly, to the slab and to each other. A star marks what is adsorbed. Energies are electronic, with no zero-point energy unless they say so. PET-MAD ran with D3 dispersion. The slab is Ir150, with its lowest 100 atoms held, in a cell of 1.61 nm² by 30 Å, with a dipole correction. Its k-mesh is 2×2 shifted for structures and 3×3 shifted for energies, which are extrapolated from a Gaussian smearing of 0.2 eV. Each energy had a search for lower electronic states. rev-vdW-DF2's also tested for a magnet, and the other methods have spin only where it found one. In a bond or a structure the slab's atoms are marked (s) and the layer's (l), and z is from the slab's highest atom under the layer alone. Atoms count as bonded within 1.22 times the sum of their covalent radii plus 0.1 Å, and hollows of different stacking aren't told apart. Wavenumbers are with the slab held still, so by the reduced mass the stretch of a bond to one of its atoms is too low, by up to about half where that atom is much the lighter. The layer is held still too, so the stretch of a heavy atom's bond to one of its light atoms can be several times too low. The layer's copies are spectators, and whatever the equation names is added to them. Every structure has that same count, which stay whole on the slab but are arranged anew, and its energy is taken against the layer alone, as its own search arranged it, which needn't be the lowest way. What is added can squeeze the spectators into the rest of a small cell, which can cost more than on a wide face at this coverage. Only a metal atom that is added, bare or in a complex, may bond to spectators, and not if one of its ligands is their like. Any other bond to one counts as another species, and so as another step. Whether such a layer would form, or last at a process's temperature, isn't tested here. Each reactant and product is at its lowest found, in a cell of its own with the whole layer. But Ir(hfac)(CO)2* was sought by landing the free molecule, so a lower form may lie behind a barrier. A path may pass through such a form, and the values still count from the given one.", "the_layer_alone_in_rev-vdW-DF2": {"copies_by_their_bonds": {"O to 3 Ir": 8}}, "search": "The learned potential PET-MAD began 18 scans and 40 guesses with the bonds half made, tried tops in 96 further arrangements of the spectators, and refined the lowest. DFT tried 3 of its lowest paths, and a lower one may exist. Moves between sites, of the spectators too, are taken to be faster than the step.", "known_errors": ["Against 15 barriers of small molecules on Ru, Rh, Ir and NiAl, derived from measurements (three are those of functionals that match molecular beams, one of them RPBE), the mean absolute error was 0.41 eV (46% of the mean size) in rev-vdW-DF2, 0.50 (55%) in r²SCAN+rVV10, 0.35 (39%) in optB88-vdW and 0.16 (18%) in RPBE. On average rev-vdW-DF2 put the 7 from the gas 0.56 eV (77%) too low, the 5 splittings on the surface 0.29 eV (31%) too low and the 3 recombinations 0.28 eV (22%) too high. In rev-vdW-DF2, 29 differences between them of over 0.2 eV (0.87 on average) were 58% off, and 86% had the right sign. So rev-vdW-DF2 missed our pass mark (0.2 eV and 25%, with differences under 50% off and 85% right in sign). RPBE met it. Trends between faces are barely tested. No measured case had a halogen, a precursor or a large ligand, or was on Mo or a silicide.", "In all 26 whole reactions that were checked against tabulated enthalpies (of metal halides, carbonyls and RuO₄), all four methods put the way from the gaseous precursor to the film too far uphill, by a mean 1.6 to 1.9 eV a molecule (47% to 57% of the mean size). Their spread doesn't show this error, and how it's shared among the steps is unknown.", "That check is of clean faces. Among spectators only two values were checked, water's binding among O on Ru and CO's barrier to burning among O on Rh (with 0.44 of a layer, against the measured 0.5), and the mean absolute error was 0.18 eV (20% of the mean size) in rev-vdW-DF2, 0.33 (37%) in r²SCAN+rVV10, 0.18 (21%) in optB88-vdW and 0.27 (30%) in RPBE. These are too few for a pass.", "A lower arrangement may exist. A fragment that is no step's reactant has seldom had such a start.", "Of 161 random states and tops on covered faces, a search twice as long from another seed found one lower by over 0.1 eV for 29 (18%), by 1.12 eV at most, and only a higher one for 25. It found one for 1 of the 2 that had none.", "In 14 random cases with no spin in the narrower cells, VASP's r²SCAN+rVV10 gave the saddles' heights over their two ends within 0.008 eV of this program's on average (1.0% of their mean size), and 0.04 eV at worst."], "outcome": "The top is a saddle that was converged on DFT's forces, with a negative curvature along its mode. DFT relaxations from its two sides gave the structures before and after it. Those could stop at 0.05 eV/Å, so either may be a shelf and no true minimum.", "top_above_the_reactants_eV": {"covered": {"rev-vdW-DF2": 0.45, "r²SCAN+rVV10": 0.49, "optB88-vdW": 0.41, "RPBE": 0.34, "range": "0.15 eV, 36% of their mean size (0.08 eV without RPBE)"}, "clean": {"rev-vdW-DF2": 0.32, "r²SCAN+rVV10": 0.28, "optB88-vdW": 0.3, "RPBE": 0.22}}, "top_above_the_free_molecule_eV": {"covered": {"rev-vdW-DF2": -1.95, "r²SCAN+rVV10": -2.58, "optB88-vdW": -2.08, "RPBE": 0.16, "range": "2.74 eV, 162% of their mean size (0.63 eV without RPBE)", "signs": "differ, but only by RPBE's"}, "clean": {"rev-vdW-DF2": -2.53, "r²SCAN+rVV10": -3.34, "optB88-vdW": -2.54, "RPBE": 0.15}}, "rise_of_the_top_from_the_clean_face_eV": {"rev-vdW-DF2": 0.58, "r²SCAN+rVV10": 0.76, "optB88-vdW": 0.46, "RPBE": 0.01, "range": "0.75 eV, 166% of their mean size (0.30 eV without RPBE)", "signs": "too near zero to tell"}, "entrance": "PET-MAD pressed the molecule through the layer onto the slab and lifted it off in several ways, and DFT relaxed only the highest point of the lowest one or two, with the height of its centre held and springs that keep its bonds from stretching far, which can raise it. A point whose layer then moved by over 0.8 Å is passed over, so the easiest way in may be lower. It lay 3.4 Å from the slab, and at -0.57 eV against the free molecule in rev-vdW-DF2. So no clear barrier over the gas was seen, but the potential may hide one further in.", "rates": {"about": "By transition-state theory, at kT/h over the highest in free energy of the top and the two sides, with no tunnelling, diffusion or count of equivalent paths. Where two fragments meet, a constant is per site, and is to be multiplied by both coverages. The adsorbate's atoms vibrate harmonically on a rigid slab, with imaginary modes and those under 50 cm⁻¹ raised to that, which understates the entropy of what is loosely bound. They leave out the layer's own vibrations and the entropy of its arrangements. The products apart have no energy here, so no rise to them is counted.", "°C": [200, 300, 400], "forward": {"rev-vdW-DF2_zero_point_change_to_the_top_eV": -0.01, "rev-vdW-DF2_prefactor_over_the_top_at_300_°C_per_s": "5.6e+12", "log10_rate_constant_per_s": {"rev-vdW-DF2": [8.0, 8.9, 9.5], "r²SCAN+rVV10": [7.6, 8.5, 9.2], "optB88-vdW": [8.5, 9.3, 9.8], "RPBE": [9.2, 9.9, 10.3], "range": [1.6, 1.4, 1.1], "range_without_RPBE": [0.9, 0.8, 0.6]}}, "from_the_gas": {"about": "Of an ideal gas that is trapped at every collision, and then either leaves or takes this step, on 15 sites a nm². It assumes a free way to where the path begins, which may be a ready hole in the layer, so the real chance may be orders of magnitude lower.", "collisions_per_site_and_s_at_10_Pa": [3800.0, 3400.0, 3200.0], "log10_chance_per_collision_if_the_way_in_is_free": {"rev-vdW-DF2": [0.0, 0.0, 0.0], "r²SCAN+rVV10": [0.0, 0.0, 0.0], "optB88-vdW": [0.0, 0.0, 0.0], "RPBE": [-8.5, -8.1, -7.7], "range": [8.5, 8.1, 7.7], "range_without_RPBE": [0.0, 0.0, 0.0]}}}, "in_rev-vdW-DF2": {"apart": {"Ir(hfac)(CO)2*": "Ir to 3 Ir; C to 1 Ir (×2)"}, "along_the_path": {"before": {"eV_against_the_top_on_the_structures_mesh": -0.44, "parting_Ir1–C2_Å": 2.07, "bonded": "Ir to 3 Ir; C to 1 Ir (×2)"}, "top": {"eV_against_the_top_on_the_structures_mesh": 0.0, "parting_Ir1–C2_Å": 2.93, "bonded": "Ir to 3 Ir; C to 1 Ir (×2)"}, "after": {"eV_against_the_top_on_the_structures_mesh": -0.48, "parting_Ir1–C2_Å": 3.57, "bonded": "Ir to 3 Ir; C to 1 Ir (×2)"}}, "at_the_top": {"bonds_to_the_slab_Å": {"Ir1–Ir(s)": [2.54, 2.66, 3.05], "C2–Ir(s)": [1.85], "C4–Ir(s)": [2.03]}, "own_bonds_Å": {"C2–O3": 1.16, "Ir1–C4": 1.97, "C4–O5": 1.18, "Ir1–O6": 2.03, "O6–C7": 1.28, "C7–C8": 1.4, "C8–C10": 1.39, "Ir1–O11": 2.03, "C10–O11": 1.28, "C10–C12": 1.54, "C12–F13": 1.35, "C12–F14": 1.35, "C12–F15": 1.35, "C7–C16": 1.54, "C16–F17": 1.34, "C16–F18": 1.36, "C16–F19": 1.35}, "bader_charge_e": -0.13, "bader_charges_e": {"Ir1": 0.68, "C2": 0.96, "O3": -1.07, "C4": 0.83, "O5": -1.05, "O6": -1.04, "C7": 0.79, "C8": 0.02, "C10": 0.76, "O11": -1.01, "C12": 1.8, "F13": -0.62, "F14": -0.61, "F15": -0.62, "C16": 1.8, "F17": -0.62, "F18": -0.61, "F19": -0.62}, "work_function_eV": {"the_layer_alone": 6.11, "with_it": 5.86}, "wavenumbers_cm-1": "47i 20 22 29 30 44 60 67 87 90 96 102 107 131 151 169 205 229 241 253 258 313 345 386 406 418 451 476 486 487 488 504 509 512 583 586 662 688 721 733 800 820 931 1074 1088 1102 1119 1140 1155 1199 1281 1394 1521 1532 1823 1992 3154", "to_the_nearest_spectators_Å": ["O5–O(l) 2.94", "C7–O(l) 2.97", "C2–O(l) 2.99"], "structure_Å": "Ir1 0.00 0.00 2.08; C2 2.63 1.28 2.04; O3 2.88 1.45 3.15; C4 1.21 -1.55 2.04; O5 1.77 -2.20 2.86; O6 -0.60 1.72 2.98; C7 -1.66 1.87 3.68; C8 -2.55 0.87 4.09; H9 -3.44 1.16 4.64; C10 -2.31 -0.48 3.85; O11 -1.34 -1.02 3.22; C12 -3.29 -1.54 4.40; F13 -3.75 -2.30 3.39; F14 -2.66 -2.33 5.29; F15 -4.35 -0.97 5.01; C16 -1.88 3.31 4.17; F17 -1.40 4.21 3.29; F18 -1.23 3.48 5.35; F19 -3.19 3.57 4.37; Ir(s) -1.67 -1.28 -0.13; Ir(s) 1.04 -1.34 0.02; Ir(s) -0.35 1.08 -0.19; Ir(s) 2.37 1.09 0.22; O(l) 1.06 -4.52 1.22; O(l) -3.09 2.71 1.22; O(l) 5.16 2.67 1.22"}}, "run_times": ["a search for a fragment's layers with the learned potential PET-MAD (179 atoms): 2,130 s on 16 vCPUs (AMD EPYC).", "anneals by molecular dynamics, and relaxations with a learned potential, and not DFT (158 atoms): 141 s on one shared H100.", "relaxations with a learned potential, and not DFT (158 atoms): 1 s on one shared H100.", "rev-vdW-DF2 relaxation of a slab in our DFT code, 4 runs (158 atoms): 162 to 243 s each on 16 vCPUs (AMD EPYC).", "a run of our DFT code that needed more memory, 3 runs (158 to 177 atoms): 214 to 340 s each on 16 vCPUs (AMD EPYC).", "rev-vdW-DF2 single point on a slab in our DFT code, with a search for lower electronic states, 3 runs (158 to 177 atoms): 683 to 1,174 s each on 32 vCPUs (AMD EPYC, Intel Xeon).", "a search for a fragment's poses with the learned potential PET-MAD (169 atoms): 2,943 s on 16 vCPUs (AMD EPYC).", "a search for a step's saddles with the learned potential PET-MAD, 2 runs (169 to 177 atoms): 1,190 to 3,642 s each on 16 vCPUs (AMD EPYC, Intel Xeon).", "a search for a fragment's poses among spectators with the learned potential PET-MAD (177 atoms): 2,332 s on 16 vCPUs (Intel Xeon).", "rev-vdW-DF2 search for a saddle and its ends in our DFT code, with the learned potential PET-MAD choosing the steps (177 atoms): 4,279 s on 16 vCPUs (Intel Xeon).", "r²SCAN+rVV10 single point on a slab in our DFT code, with a search for lower electronic states, 2 runs (158 to 177 atoms): 910 to 1,098 s each on 16 vCPUs (AMD EPYC, Intel Xeon).", "optB88-vdW single point on a slab in our DFT code, with a search for lower electronic states, 2 runs (158 to 177 atoms): 322 to 325 s each on 16 vCPUs (AMD EPYC).", "RPBE single point on a slab in our DFT code, with a search for lower electronic states, 2 runs (158 to 177 atoms): 229 to 291 s each on 16 vCPUs (AMD EPYC, Intel Xeon).", "rev-vdW-DF2 single point on a slab in our DFT code, with a search for lower electronic states (158 atoms): 134 s on 16 vCPUs (AMD EPYC).", "rev-vdW-DF2 force constants of an adsorbate by finite differences in our DFT code, 4 runs (177 atoms): 1,594 to 3,016 s each on 16 vCPUs (AMD EPYC, Intel Xeon)."]}